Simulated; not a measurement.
{"material": "amorphous Al₆₅Si₃₅ oxynitride with 20% N", "nominal_atomic_percent": {"Al": 25.77, "N": 12.07, "O": 48.29, "Si": 13.87}, "how_its_cells_were_made": "The learned potential PET-MAD-S 1.6 cooled 6 melts of about 101 atoms (starting temperature 3700 to 4300 K) at 82 to 95 K/ps, with its pressure corrected to DFT's, to 45% of their starting temperature, and then to 300 K in a few ps. VASP, in r²SCAN+rVV10 without spin, then relaxed each glass's atoms and volume at 0 K. Springs kept the hot anions from pairing. So fast a quench leaves more disorder than a real glass has, and the composition may really crystallise or unmix.", "cell": "Number 5 of 6. One cell's values scatter about the glass's.", "atoms_in_the_cell": {"Al": 26, "N": 12, "O": 49, "Si": 14}, "structure": {"method": "A learned potential's quench, last relaxed in r²SCAN+rVV10 by our DFT code.", "cubic_cell_side_angstrom": 10.53, "positions_angstrom": {"Al": [[1.33, 5.93, 1.59], [3.59, 0.04, 2.9], [6.57, 6.09, 2.6], [2.68, 2.01, 4.9], [8.93, 8.99, 10.23], [7.39, 6.09, 5.25], [0.61, 7.14, 9.06], [10.06, 3.56, 1.39], [4.49, 6.68, 5.65], [3.36, 7.52, 3.0], [9.49, 5.09, 3.82], [7.14, 2.51, 8.57], [2.23, 4.96, 4.37], [9.25, 7.58, 2.71], [6.74, 4.81, 0.15], [7.1, 1.01, 0.56], [4.79, 6.72, 0.77], [9.08, 6.22, 0.04], [7.91, 3.0, 5.9], [3.57, 1.39, 0.05], [10.22, 1.94, 4.32], [4.3, 3.8, 9.73], [3.03, 2.73, 7.47], [2.83, 8.7, 0.4], [4.89, 3.72, 4.81], [2.51, 2.92, 2.18]], "N": [[9.41, 7.81, 8.85], [7.73, 6.73, 6.9], [7.3, 1.54, 2.25], [9.23, 3.29, 3.11], [3.14, 5.55, 5.8], [10.26, 0.35, 5.39], [6.59, 2.71, 4.41], [8.1, 1.65, 9.77], [9.82, 2.66, 6.04], [3.24, 9.42, 7.16], [3.35, 3.52, 3.77], [7.98, 6.6, 3.61]], "O": [[2.84, 6.94, 0.93], [5.63, 9.98, 6.2], [4.1, 2.66, 6.04], [3.84, 8.15, 4.7], [8.77, 4.62, 0.77], [7.82, 5.58, 9.35], [1.44, 8.73, 5.05], [4.68, 8.45, 0.22], [8.38, 4.63, 5.23], [7.19, 1.55, 6.97], [3.55, 4.45, 8.22], [5.08, 7.47, 7.05], [3.06, 0.2, 4.61], [10.52, 2.25, 0.39], [5.7, 5.48, 4.98], [7.41, 3.92, 7.44], [1.3, 2.11, 3.7], [1.48, 3.99, 7.15], [10.32, 6.16, 2.61], [2.99, 9.08, 2.2], [0.84, 10.2, 7.71], [9.88, 8.97, 3.48], [10.34, 1.73, 8.34], [1.86, 1.67, 6.53], [9.03, 7.78, 0.98], [5.26, 0.18, 3.27], [9.98, 10.33, 10.29], [7.99, 9.54, 7.23], [2.93, 1.16, 1.77], [4.92, 5.31, 10.36], [1.75, 8.43, 9.49], [2.88, 10.35, 9.88], [9.76, 8.17, 6.02], [1.21, 4.14, 1.77], [2.21, 6.25, 3.2], [6.62, 4.3, 2.16], [3.49, 3.13, 0.62], [6.08, 3.32, 9.74], [0.38, 6.17, 10.51], [6.69, 6.52, 0.9], [4.91, 6.78, 2.6], [5.3, 0.58, 0.24], [9.76, 5.03, 7.58], [0.45, 4.88, 4.97], [7.24, 9.64, 0.16], [1.66, 6.51, 7.88], [7.5, 0.21, 4.74], [3.73, 2.1, 8.93], [5.58, 9.55, 8.65]], "Si": [[2.51, 5.32, 7.31], [7.13, 0.03, 6.32], [5.68, 9.61, 10.22], [2.85, 9.31, 5.47], [6.54, 1.02, 3.68], [2.13, 9.71, 8.48], [4.9, 9.04, 7.3], [7.51, 3.1, 2.89], [10.41, 9.25, 4.98], [9.76, 1.34, 9.82], [8.16, 5.37, 7.79], [10.52, 4.15, 6.43], [8.74, 8.06, 7.28], [0.27, 1.11, 6.87]]}}, "density": {"method": "The volume that VASP's r²SCAN+rVV10 gave after the learned potential's quench.", "known_error": "It was 4% from the measured density (root mean square) in 45 oxide glasses and dense films.", "g_per_cm3": 2.91}, "thermal_conductivity": {"method": "Calculated by the harmonic theory of Allen and Feldman, in r²SCAN+rVV10 without spin, by our plane-wave PAW DFT code. That relaxed the cell's atoms again at its volume, to 0.003 eV/Å, and found its force constants by perturbation theory, at 500 eV and Γ. They were interpolated to 4×4×4 wavevectors, with the long-ranged forces of the Born charges. A mode's diffusivity sums its couplings to the others by the heat flux, and we gave that sum's delta function a Gaussian's standard deviation of 1.6 meV, which is four spacings of the lower half of the modes. The modes have Bose–Einstein statistics, and the structure is frozen at every temperature. Anharmonicity, the long free paths of sound waves, any electrons' heat and a film's interfaces are left out.", "known_error": "It usually reads low, and it failed its check on films. For about 55 bulk oxide glasses at room temperature, it gave a median 0.8 of the measured value, and 0.65 to 1.1 for eight in ten. About a quarter of those were measured as diffusivities, which we multiplied by our own heat capacities. For 19 oxide and nitride films the median was 0.8 too, but that range was 0.5 to 1.6, and it predicted the changes between one laboratory's films no better than assuming none. In–Zn and In–Ga–Zn oxides read 0.45 to 0.75, and no oxide of Hf or Zr could be checked. Other temperatures are nearly unchecked, and the cold values can be much lower still, as Si₃N₄'s was at 100 K.", "at_300_k_w_per_m_k": 1.3, "along_x_y_and_z_at_300_k_w_per_m_k": [1.18, 1.28, 1.43], "by_temperature_w_per_m_k": {"100 K": 0.504, "150 K": 0.793, "200 K": 1.01, "250 K": 1.18, "300 K": 1.3, "400 K": 1.46, "500 K": 1.55, "600 K": 1.6}}, "dielectric_response": {"method": "Perturbation theory in r²SCAN+rVV10 by our DFT code, on a shifted 2×2×2 mesh, with the ions' part from the harmonic modes at Γ. One soft mode can dominate that part in a cell.", "known_error": "These weren't themselves checked against measurements. In 356 oxide cells both constants were a median 2% above those of a method in VASP, whose static constant erred by about 25% against measured oxides. That one was 1.6 to 1.8 times too high for five of nine films with much La or Zr, and only 0.4 to 0.6 of the four highest measured constants, those of Nb₂O₅, SrTa₂O₆, LaLuO₃ and a bismuth borate.", "electronic_dielectric_constant": 2.89, "static_dielectric_constant": 6.98, "mean_born_charges_e": {"Al": 2.73, "N": -2.1, "O": -1.85, "Si": 3.21}}, "run_times": ["r²SCAN+rVV10 relaxation, perturbation theory with a field and Allen–Feldman sums in our DFT code (101 atoms): 336 s on 16 vCPUs (AMD EPYC)."]}